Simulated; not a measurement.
{"title": "A matched pair for the selective deposition of Ru: Ru(dmbd)(CO)₃, with no inhibitor, on Ru(0001) and on InGaZnO₄", "precursor": "Ru(dmbd)(CO)₃ [tricarbonyl(2,3-dimethylbutadiene)ruthenium]", "co-reactant": "H₂ [hydrogen]", "series": ["Selective deposition: each precursor, with no inhibitor, on two surfaces. The first is bare Ru(0001), and the second is amorphous InGaZnO₄ with 6.9 OH per nm²", "Selective deposition: Ru(dmbd)(CO)₃ [tricarbonyl(2,3-dimethylbutadiene)ruthenium], with no inhibitor, on two surfaces. The first is bare Ru(0001), and the second is each member in turn"], "method": "Plane-wave PAW DFT, on periodic slabs. Learned potentials quenched any glass and proposed the poses and paths, and r²SCAN+rVV10 refined the lowest, so it gives the structures, bond lengths and charges. The other functionals' energies are single points on those structures, with hybrids only where the slab has a gap. A lower pose or path may exist, and only a few sorts of first reaction were searched.", "known_errors": "Such calculations failed our test of whether they predict a measured selectivity. A kinetic rule, which we fixed beforehand, turned their energies into a call of growth on one surface, on the other, or with no selectivity. It was right for 22 of 50 published cases (44%), where always saying “no selectivity” is right for 25. Of the 25 selective cases it got 6 and had 3 backwards, and it called 9 of the other 25 selective. Where all the functionals agreed it was right for 19 of 38. On 24 further cases it got 11, as does that same guess. This tests the slabs, the energies and that rule together, and says nothing of any one energy's accuracy. The simpler comparisons of rates that are given here weren't tested themselves, and neither they nor the methods' agreement should be read as a forecast of whether or where a film grows. Each surface is one small, ideal patch, which is taken to stay as it is. A rate is that of the most reactive site that was found, however scarce, so a face with few such sites can seem as reactive as one with many. Steps, grain boundaries, dirt, later reactions, the precursor's decomposition in the gas and the growth of nuclei are left out, so a ratio of first steps' rates isn't a film's selectivity. This method's transition states missed our check against measurements: r²SCAN+rVV10 put 18 of 19, mostly of small molecules on silicon and metals, lower against the gas than experiments do, and was off by 0.38 eV on average (76% of their mean size, or 3.7 decades in a rate at 250 °C), and rev-vdW-DF2 by 0.30 eV (59%). A second check judged r²SCAN+rVV10's mean errors by pass marks that we fixed beforehand. Its measurements are mostly of small molecules, and its desorptions mostly of weakly bound ones, near 200 K. The 55 free-energy barriers to desorption from metals were 22% off, mostly too high, which passes, but is no better than guessing one value for all (rev-vdW-DF2 was 30% off, mostly too low, and misses). Without Au and Ag r²SCAN+rVV10's error is 32%, which would miss. The 31 on bare oxides and graphite were 18% off, which passes (rev-vdW-DF2 was 29% off, and misses). The 20 prefactors of desorption were 1.5 decades off, mostly too high, which only just passes, but is no better than guessing one value for all. The 16 free-energy barriers to a first reaction on metals were 26% off, mostly too low, which misses (rev-vdW-DF2 was 26% off, mostly too low, and misses). The 14 free-energy barriers to a layer's decomposition on metals were 51% off, mostly too high, which misses, and is no better than guessing one value for all (rev-vdW-DF2 was 50% off, and misses). The worst was four times too high, in a perfect layer that left its fragments no free site, and 3 more layers gave no value. The 10 chances that a precursor reacts at a collision were 4.2 decades off, too high in 8, which misses, and is no better than guessing one value for all (rev-vdW-DF2 was 4.0 decades off, too high in 8, and misses). About half of those references are our estimates from the dose that saturates a face, whereas the calculation is for its best site. The 12 chances that H₂ or CH₄ reacts at a collision with a metal were 1.6 decades off, too high in 12, which passes (rev-vdW-DF2 was 1.0 decades off, too high in 10, and passes). The 43 full layers' densities were 27% off, which misses. On metals the outcome was right for 42 of 43 molecules that react on heating, and 18 of 27 that leave whole, which misses. Another 5 of its slowest cases hadn't ended. No rate was checked for a precursor of Mo, Ru or Hf, on a native oxide, or for any precursor on a layer. The InGaZnO₄ slab isn't in its lowest form. The values here count from the slab as it was prepared, unless they say otherwise.", "definitions": "Energies are electronic ones, in eV, with no zero-point term. A binding energy, a top and a reaction energy count from the surface and the molecule apart, and are negative where they lie lower. A reaction's top is its highest saddle, or what stands in for one, and its products may lie higher still. Its barrier is that top above the whole molecule's bound state, as it's given. No barrier was searched between that state and the gas or a path's start, so the desorption barrier is taken as the binding's size. A reaction's values are those of the site where its path was followed, and its product may lie lower at another. A table of the fastest reaction's rates takes each method's own fastest at each temperature. A star marks what is bound to the surface, and ·H a molecule or ligand that has taken up a hydrogen.", "rates": {"about": "Rates are by transition-state theory, from each named method's energies on r²SCAN+rVV10's structures, with a value for each temperature. The spread is the range of the methods' logarithms. rev-vdW-DF2 and optB88-vdW are close kin, so their agreement shows little. Gases are ideal, with their translation, rigid rotation, symmetry number and spin. Calculated vibrations are r²SCAN+rVV10's harmonic ones, of the whole molecule and of the surface's light atoms that it engages. A small imaginary one counts as real, and any under 50 cm⁻¹ is raised to that. Estimated vibrations come from a rule of ours, which turns a gas's rigid motions into soft vibrations and is fitted to calculated ones, so their prefactors are only typical ones. On 919 calculated states, most of them outside that fit, it misses the free energy's thermal part by 12% on average (about 13-fold in a rate at 280 °C), and by far more with bulky ligands, so it's shifted to match a like calculated state where there is one. Every site is taken to cover 0.2 nm², to match the calculated one, to ignore its neighbours and to trap each molecule that strikes it while it's empty. Desorption follows from that by detailed balance. “At once” marks a constant over kT/h, about 10¹³ s⁻¹, where this theory fails and no spread is given. A reaction's rate is how fast an unreacted site is converted for good, if that were its only reaction. A product can fall back until its by-product leaves, or until a further step uses it up, which is assumed to take a second. Only the time that a site spends unreacted is counted, so a rate can exceed that step's. A reaction with no barrier, whose product lies below the bound molecule, is taken straight from the gas, with no wait as that molecule, so its rate is an upper limit. An H atom that splits off an arriving molecule on a metal is assumed not to return. The rate includes the wait for a molecule, so it can't exceed the collisions, and methods that all reach that limit may still differ on the barrier. Tunnelling, other conformers and a weakly bound molecule's free gliding are left out, so the spread isn't the whole error. These are single steps on an ideal face, and not rates of growth.", "celsius": [150, 250, 350], "pressures_Pa": {"precursor": 10, "co-reactant": 100}}, "surfaces": {"Ru(0001)": {"is": "bare Ru(0001)", "work_function_eV": {"r²SCAN+rVV10": 5.15}}, "InGaZnO₄": {"is": "amorphous InGaZnO₄ with 6.9 OH per nm²", "note": "This is one patch of 1.2 nm² of one glass, whose sites differ from each other and from other patches'.", "slab's_band_edges_from_the_vacuum_eV": {"r²SCAN+rVV10": {"highest_filled": -5.87, "lowest_empty": -3.96}, "HSE06-D3(BJ)": {"highest_filled": -6.7, "lowest_empty": -3.64}}}}, "precursor_on_the_clean_surfaces": {"Ru(0001)": {"cell": "1.01 nm², 64 atoms before the gas, 3×3 k-points and 540 eV", "whole_molecule": {"held_by": "9 bonds between its C and the face's Ru, 3 bonds between its O and the face's Ru and 3 bonds between its Ru and the face's Ru", "shortest_distances_Å": {"its C to the face's Ru": 2.13, "its O to the face's Ru": 2.13, "its Ru to the face's Ru": 2.76}, "its_most_stretched_bond": "C–O, by 9%", "bader_charge_of_the_bound_molecule_e": -1.48, "binding_energy_eV": {"r²SCAN+rVV10": -4.14, "rev-vdW-DF2": -3.49, "optB88-vdW": -3.22, "spread": "0.92 eV (22%)"}, "vibrations": "calculated", "desorption": {"log10_prefactor_per_second_at_250_C": 20.8, "log10_rate_constant_per_second": {"r²SCAN+rVV10": [-28.4, -19.0, -12.6], "rev-vdW-DF2": [-20.7, -12.7, -7.4], "optB88-vdW": [-17.4, -10.1, -5.1], "spread": [11.0, 8.9, 7.5]}}}, "fastest_reaction_by_r²SCAN+rVV10_at_250_C": {"equation": "Ru(dmbd)(CO)₃ → Ru(dmbd)(CO)₂* + CO*", "doubts": ["Some of these results are doubtful; see the notes after them."], "sort": "scission of its Ru–CO bond", "bader_charge_of_the_gas's_atoms_at_its_end_e": -1.04, "vibrations": "calculated", "notes_on_the_results": {"doubts": ["No barrier was found on the path to its product, so its rate is an upper limit.", "Its reaction energy is that of a lower form of the product, to which no way was calculated."]}}, "log10_rate_of_the_fastest_reaction_per_site_per_second": {"r²SCAN+rVV10": [4.2, 4.1, 4.1], "rev-vdW-DF2": [4.2, 4.1, 4.1], "optB88-vdW": [4.2, 4.1, 4.1], "spread": [0.0, 0.0, 0.0]}, "other_reactions": [{"equation": "Ru(dmbd)(CO)₃ → C₉H₉O₃Ru* + H*, by C–H scission", "doubts": ["Some of these results are doubtful; see the notes after them."], "notes_on_the_results": {"doubts": ["In its product's settled form a further bond (Ru–C) is 43% longer than in the gas, and so has all but parted.", "Its reaction energy is that of a lower form of the product, to which no way was calculated."]}}]}, "InGaZnO₄": {"cell": "1.16 nm², 105 atoms before the gas, 1×1 k-points and 540 eV", "whole_molecule": {"held_by": "1 hydrogen bond between its O and the face's H", "shortest_distances_Å": {"its O to the face's H": 2.09}, "bader_charge_of_the_bound_molecule_e": 0.01, "binding_energy_eV": {"r²SCAN+rVV10": -0.93, "rev-vdW-DF2": -0.73, "optB88-vdW": -1.02, "HSE06-D3(BJ)": -0.96, "ωB97M-V": -0.93, "spread": "0.29 eV (31%)"}, "vibrations": "calculated", "desorption": {"log10_prefactor_per_second_at_250_C": 18.0, "log10_rate_constant_per_second": {"r²SCAN+rVV10": [8.3, 10.2, 11.4], "rev-vdW-DF2": [10.6, 12.0, 13.0], "optB88-vdW": [7.2, 9.3, 10.7], "HSE06-D3(BJ)": [7.9, 9.8, 11.1], "ωB97M-V": [8.3, 10.2, 11.4], "spread": [3.4, 2.7, 2.3]}}}, "fastest_reaction_by_r²SCAN+rVV10_at_250_C": {"equation": "Ru(dmbd)(CO)₃ → Ru(dmbd)(CO)₂* + CO", "sort": "loss of its CO to the gas", "lengths_at_its_top_Å": {"Ru–C, parting": 2.41, "Ru–O, forming": 2.63}, "barrier_eV": {"r²SCAN+rVV10": 1.48, "rev-vdW-DF2": 1.44, "optB88-vdW": 1.42, "HSE06-D3(BJ)": 1.66, "spread": "0.24 eV (16%)"}, "reaction_energy_with_the_by_product_in_the_gas_eV": {"r²SCAN+rVV10": 0.38, "rev-vdW-DF2": 0.53, "optB88-vdW": 0.3, "HSE06-D3(BJ)": 0.35, "spread": "0.23 eV (61%)"}, "desorption_barrier_of_the_by_product_eV": {"r²SCAN+rVV10": 0.34, "rev-vdW-DF2": 0.27, "optB88-vdW": 0.36, "HSE06-D3(BJ)": 0.31, "spread": "0.09 eV (26%)"}, "vibrations": "calculated", "log10_prefactor_per_second_at_250_C": 12.6}, "log10_rate_of_the_fastest_reaction_per_site_per_second": {"r²SCAN+rVV10": [-8.2, -7.4, -6.5], "rev-vdW-DF2": [-10.4, -8.9, -7.7], "optB88-vdW": [-7.0, -6.0, -5.2], "HSE06-D3(BJ)": [-7.4, -8.8, -7.6], "spread": [3.4, 2.9, 2.5]}, "other_reactions": [{"equation": "Ru(dmbd)(CO)₃ → RuC₉H₁₀O₃*, with new covalent bonds", "notes_on_the_results": {"doubts": ["At 250 °C its product mostly falls back."]}}, {"equation": "O–H* + Ru(dmbd)(CO)₃ → O–Ru(CO)₃(dmbd·H)*", "notes_on_the_results": {"doubts": ["At 250 °C its product mostly falls back.", "A path with a saddle 0.80 eV lower was passed over, for its poorer product or its other stages."]}}]}}, "co_reactant_on_the_clean_surface": {"Ru(0001)": {"cell": "1.01 nm², 64 atoms before the gas, 3×3 k-points and 510 eV", "doubts": ["Some of these results are doubtful; see the notes after them."], "whole_molecule": {"held_by": "2 bonds between its H and the face's Ru", "shortest_distances_Å": {"its H to the face's Ru": 1.7}, "its_most_stretched_bond": "H–H, by 28%", "bader_charge_of_the_bound_molecule_e": -0.07, "binding_energy_eV": {"r²SCAN+rVV10": -0.68, "rev-vdW-DF2": -0.51, "optB88-vdW": -0.43, "spread": "0.25 eV (37%)"}, "vibrations": "calculated", "desorption": {"log10_prefactor_per_second_at_250_C": 14.7, "log10_rate_constant_per_second": {"r²SCAN+rVV10": [7.1, 8.5, 9.5], "rev-vdW-DF2": [9.1, 10.2, 10.9], "optB88-vdW": [10.1, 11.0, 11.6], "spread": [3.0, 2.5, 2.1]}}}, "fastest_reaction_by_r²SCAN+rVV10_at_250_C": {"equation": "H₂ → H* + H*", "doubts": ["Some of these results are doubtful; see the notes after them."], "sort": "scission of its H–H bond", "lengths_at_its_top_Å": {"H–H, parting": 1.17}, "bader_charge_of_the_gas's_atoms_at_its_end_e": -0.56, "barrier_eV": {"r²SCAN+rVV10": 0.02, "rev-vdW-DF2": 0.03, "optB88-vdW": 0.04, "spread": "0.02 eV"}, "top_eV": {"r²SCAN+rVV10": -0.66, "rev-vdW-DF2": -0.48, "optB88-vdW": -0.38, "spread": "0.28 eV (42%)"}, "reaction_energy_eV": {"r²SCAN+rVV10": -1.38, "rev-vdW-DF2": -1.17, "optB88-vdW": -1.04, "spread": "0.34 eV (25%)"}, "vibrations": "calculated", "notes_on_the_results": {"doubts": ["By r²SCAN+rVV10 at 250 °C its H could return within a second, so its rate holds only if that H is carried off."]}}, "log10_rate_of_the_fastest_reaction_per_site_per_second": {"r²SCAN+rVV10": [6.3, 6.2, 6.2], "rev-vdW-DF2": [6.3, 6.2, 6.2], "optB88-vdW": [6.3, 6.2, 6.2], "spread": [0.0, 0.0, 0.0]}, "notes_on_the_results": {"doubts": ["The bound molecule has a bond far longer than in the gas (H–H, by 28%), so it's only loosely called whole."]}}}, "comparison": {"about": "These are calculated steps on ideal slabs, and no forecast of whether or where a film grows, even where the methods agree. A rule that we built on such steps called 22 of 50 published cases of selective deposition rightly (44%), where always saying “no selectivity” gets 25. What follows comes from the same states as the rates above. The precursor's uptake is how often an empty site gains it for at least a second. Where the bound molecule stays that long, every collision is assumed to count, less any that a calculated saddle before that state turns back. Otherwise it's the collisions times the chance of its likeliest reaction that leaves its central atom there. It has a range where a product can fall back or carry that atom off, or where the whole molecule, if it ignored its neighbours, would fill most sites but leaves within a second, as the further step that uses that state up takes a second or no time. Where r²SCAN+rVV10 has a by-product leave within that second, its calculated exit is the further step, and gives no range.", "log10_of_the_precursor's_uptake_on_Ru(0001)_over_that_on_InGaZnO₄": {"r²SCAN+rVV10": ["7.6 to 12.4", "7.4 to 11.6", "7.2 to 10.6"], "rev-vdW-DF2": ["9.4 to 14.6", "8.8 to 13.1", "8.4 to 11.8"], "optB88-vdW": ["6.7 to 11.2", "6.6 to 10.1", "6.6 to 9.3"], "spread": [3.4, 3.0, 2.5]}, "at_250_C": "By r²SCAN+rVV10, on Ru(0001) the precursor binds by 4.1 eV and stays, and is assumed to be taken up at every collision, which is an upper limit, as any barrier on its way in is left out. On InGaZnO₄ the precursor is taken up by reacting (Ru(dmbd)(CO)₃ → Ru(dmbd)(CO)₂* + CO), at about 10^-7 s⁻¹, or at about 10^-3 s⁻¹ if the product of another path (Ru(dmbd)(CO)₃ → RuC₉H₁₀O₃*, with new covalent bonds), which can fall back, is used up at once. Its calculated uptake is at least tenfold faster on Ru(0001) by all 3 methods."}}